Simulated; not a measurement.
{"formula": "LaHPo", "space_group": "P-6m2", "property": "relaxed structure and formation energy", "method": {"name": "r²SCAN", "program": "our DFT code", "known_error": "On compounds other than oxides and halides in our tests, it missed measured formation enthalpies by 0.06 eV per atom and volumes by 1.6% on average."}, "notes": ["A learned potential took the relaxation's first steps, and DFT finished it. No distortion of lower symmetry was looked for, except any that an order of spins or orbitals brings, so the crystal may be unstable against one.", "The values with spin–orbit coupling rest on a further run, with no atom moved. All the others leave it out. In our tests on six compounds, our DFT code and VASP differed by 0.01 eV per atom on average in the coupling's effect on the formation energy.", "The hull is built from a list of measured and predicted phases of these elements, in the same method. Most of those were relaxed by a learned potential and then loosely by DFT, which in a few left the potential's cell as it was.", "Without spin–orbit coupling, which lowers free atoms of Tl, Pb, Bi and Po, the cohesive energy is too high.", "The density takes Po's mass number as 209.", "The formation energy leaves out zero-point energy, which matters with so much hydrogen.", "Our list of phases has no other structure of this formula, so none was compared.", "Nearly all the compounds of Po from which the hull is built are copies of like elements' compounds, so a missing competing phase is likelier than usual.", "Polonium has no stable isotope, so this crystal is radioactive.", "Without spin–orbit coupling, the gap in r²SCAN of a compound of Pb, Bi or Po can be far wider than the real one, as it is in PbTe and Bi₂Te₃.", "With spin–orbit coupling a gap in r²SCAN is usually too narrow, so it needn't be nearer the real one than the gap without."], "structure": {"cell": {"a": 4.294, "c": 4.568}, "sites": [["La", "1a", 0, 0, 0], ["H", "1c", "1/3", "2/3", 0], ["Po", "1f", "2/3", "1/3", 0.5]], "relaxed_in": "r²SCAN", "before_relaxation": {"source": "a guess, made by putting other elements into another crystal's structure, with its cell estimated from like compounds, by learned potentials and a fit to DFT's volumes", "space_group": "P-6m2", "cell": {"a": 4.292, "c": 4.564}, "sites": [["La", "1a", 0, 0, 0], ["H", "1c", "1/3", "2/3", 0], ["Po", "1f", "2/3", "1/3", 0.5]]}}, "values": {"formation_energy_eV_per_atom": -1.294, "energy_above_hull_meV_per_atom": 0, "cohesive_energy_eV_per_atom": 4.11, "band_gap_eV": 1.93, "gap_is_direct": false, "least_direct_gap_eV": 2.17, "density_g_per_cm3": 7.94, "volume_Å3_per_atom": 24.31, "magnetic_order": "none", "formation_energy_with_spin_orbit_eV_per_atom": -1.229, "band_gap_with_spin_orbit_eV": 1.34, "least_direct_gap_with_spin_orbit_eV": 1.69, "dimensions_of_bonding": 3, "is_polar": false, "nearest_neighbours_Å": {"La–H": 2.48, "H–Po": 3.37}, "neighbours": {"La": "3 H at 2.48 Å and 6 Po at 3.37 Å [LaH₃ trigonal plane]", "H": "3 La at 2.48 Å and 6 Po at 3.37 Å [HLa₃ trigonal plane]", "Po": "6 H at 3.37 Å and 6 La at 3.37 Å [PoH₆ trigonal prism]"}, "lowest_mixture_of_other_formulas": [{"formula": "La2H4Po", "space_group": "R-3m", "share_of_atoms": 0.583, "formation_energy_eV_per_atom": -0.943, "structure_is_by_analogy": true}, {"formula": "La2Po3", "space_group": "Pnma", "share_of_atoms": 0.417, "formation_energy_eV_per_atom": -1.57, "structure_is_by_analogy": true}], "energy_above_that_mixture_meV_per_atom": -90}, "notes_on_the_results": {"notes": ["Through its 3 H, La shares edges with 6 Po, and corners with 6 La (La–H–La 120°) and 6 Po. Through its 6 H, Po shares faces with 2 Po, edges with 6 La and 6 Po, and corners with 6 La and 12 Po (Po–H–Po 137°).", "The formation energy is relative to double hcp La, H₂ molecules and simple cubic Po.", "The relaxed crystal is itself among the listed phases, one built by analogy with a form of LaHTe.", "No moments survive from a start with parallel spins.", "The band gap is indirect, from A to Γ. The least direct gap lies at Γ."]}, "run_times": {"relaxation_and_ground_state": ["The learned potential PET-MAD, first guess at the structure, which DFT may not use (3 atoms): 10 s on 4 vCPUs (AMD EPYC).", "Our DFT code, r²SCAN single point, 3 runs (3 atoms): from 4 s (5×5×5 k-mesh) to 7 s (648 k-points) on 4 vCPUs (Intel Xeon), summing to 18 s.", "Our DFT code, r²SCAN relaxation (3 atoms, 135 k-points, 6 steps): 12 s on 4 vCPUs (Intel Xeon).", "Our DFT code, r²SCAN single point with band energies, 2 runs (3 atoms, 135 k-points): 3 s (bands at 22 k-points) and 9 s (bands at 88 k-points) on 4 vCPUs (Intel Xeon).", "Our DFT code, r²SCAN+SOC single point with band energies, 2 runs (3 atoms, 5×5×5 k-mesh): 9 s (bands at 9 k-points) and 22 s (with a search for the band edges over many further k-points) on 4 vCPUs (Intel Xeon).", "Together these used 5.5 vCPU-minutes."]}}